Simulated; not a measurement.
{"formula": "LaY2Ru2", "space_group": "P4/mbm", "property": "plasma frequency and Fermi velocity", "method": {"name": "r²SCAN", "program": "The DFT code and BoltzTraP2 26.3.1", "known_error": "In our tests on 28 metals, its plasma frequencies missed the measured ones by 13% in the median and were mostly too high, most of all in the magnets Fe and FeSn, at 1.7 and 2.6 times the measured."}, "notes": ["BoltzTraP2 interpolated the bands from 240 irreducible k-points. The sums over the Fermi surface are at 300 K, without spin–orbit coupling. The plasma frequency is Drude's, unscreened. All electrons are taken to have one mean free path λ, which isn't calculated. Correlations that make electrons heavier are left out."], "values": {"plasma_frequency_eV": 3.14, "rms_fermi_velocity_1e5_m_per_s": 4.32, "resistivity_times_mean_free_path_1e-16_ohm_m2": 22.7, "lowest_plasma_frequency_eV": 2.66, "highest_plasma_frequency_eV": 3.93, "resistivity_times_mean_free_path_along_best_axis_1e-16_ohm_m2": 15.3, "resistivity_times_mean_free_path_along_worst_axis_1e-16_ohm_m2": 30.1}, "structure": {"cell": {"a": 8.063, "c": 3.534}, "sites": [["La", "2a", 0, 0, 0], ["Y", "4h", 0.1422, 0.6422, 0.5], ["Ru", "4g", 0.3424, 0.8424, 0]], "relaxed_in": "r²SCAN", "starting_structure": "a calculated one from the Open Quantum Materials Database"}, "ground_state": {"method": "r²SCAN", "program": "dft", "energy_above_hull_meV_per_atom": 116, "magnetic_order": "none"}, "notes_on_the_results": {"notes": ["The plasma frequency is 2.66 eV in the ab plane and 3.93 along c, with a root mean square of 3.14. On their own k-mesh, these sums have 0.46 states per eV and atom at the Fermi level.", "The resistivity times λ is 30.1 × 10⁻¹⁶ Ω m² in the ab plane and 15.3 along c, with a harmonic mean of 22.7."]}, "run_times": {"this_property": ["r²SCAN single point with band energies (10 atoms, 192 k-points, bands at 45 k-points): 11 s on 4 vCPUs (AMD EPYC).", "r²SCAN single point with band energies, 4 runs (10 atoms, 192 k-points): from 11 s (bands at 105 k-points) to 21 s (bands at 320 k-points) on 16 vCPUs (AMD EPYC), summing to 66 s.", "BoltzTraP2, band interpolation and Boltzmann transport, 3 runs (10 atoms): from 3 s (6 bands, 45 irreducible k-points) to 4 s (7 bands, 240 irreducible k-points) on 4 vCPUs (Intel Xeon), summing to 10 s.", "Together these used 19 vCPU-minutes."]}}